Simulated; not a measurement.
{"formula": "Rb3TlO2", "space_group": "Pmmn", "property": "orbital make-up of the electronic states", "method": {"name": "r²SCAN+rVV10, with Löwdin's projections of the states", "program": "our DFT code", "known_error": "In our tests on 61 crystals, our DFT code and VASP agreed within 0.05 eV on a centre and 1 point on a share nine times in ten, but another choice of orbitals often changes a share by 10 to 60% of itself, and typically moves a centre by 0.1 eV, or by 0.3 for an early metal's d and 0.7 for a metal's p."}, "notes": ["Our DFT code projects the states on free atoms' orbitals, made orthogonal by Löwdin's method, and our own script averages over energy, so counts and shares are approximate.", "A shell's centre is the mean energy of the middle 80% of its filled states, over all its element's atoms, and its marks are the means around their 10% and 90% points. Its count includes its share of the bonds, so a formally empty shell has one too.", "What a shell has below the lowest energy that is counted, as in the 2s bands of N, O and F, is left out, so its count can be short.", "Energies are from the valence-band top, and states are counted down to −12 eV, or −17 for Rb 4p and Tl 6s. A shell may have gaps between its marks, so its centre is a mean and needn't be a level. Weight in a distant band can pull a mark far out, and the centre too.", "The shares of the highest filled and the lowest empty state are means over any states that are degenerate with them. Those within 0.3 eV can differ, since a flatter band nearby can outweigh that state.", "The rest of the states lies in shells that aren't named, such as most elements' outer s, or in no orbital, as between the atoms. Most metals' empty p shells aren't projected on, so their neighbours' counts and shares take in part of that weight.", "These states are calculated without spin–orbit coupling, which would split Rb 4p and Tl 6p.", "The remaining notes are on the crystal's structure and ground state.", "The gap in r²SCAN+rVV10 is typically 20 to 30% too narrow, by our tests."], "structure": {"origin_choice": 2, "cell": {"a": 4.143, "b": 12.452, "c": 6.271}, "sites": [["Rb", "2a", 0.25, 0.25, 0.0671], ["Rb", "4e", 0.25, 0.5101, 0.7573], ["Tl", "2b", 0.25, 0.75, 0.3799], ["O", "4e", 0.25, 0.6207, 0.1406]], "relaxed_in": "r²SCAN+rVV10", "starting_structure": "a calculated one from the Alexandria database"}, "values": {"filled_shells": {"Rb 4p": {"electrons_per_atom": 5.9, "centre_eV": -10.87, "lower_mark_eV": -11.3, "upper_mark_eV": -10.5}, "Tl 6s": {"electrons_per_atom": 1.6, "centre_eV": -4.7, "lower_mark_eV": -7.2, "upper_mark_eV": -1.2}, "Tl 6p": {"electrons_per_atom": 1.2, "centre_eV": -1.27, "lower_mark_eV": -5.6, "upper_mark_eV": -0.2}, "O 2p": {"electrons_per_atom": 5.2, "centre_eV": -0.98, "lower_mark_eV": -2.6, "upper_mark_eV": -0.3}}, "shares_within_0.3_eV_of_the_valence_band_top_percent": {"O 2p": 67, "Tl 6p": 13, "Tl 6s": 11, "the rest": 9}, "shares_within_0.3_eV_of_the_conduction_band_bottom_percent": {"Tl 6p": 65, "O 2p": 22, "Tl 6s": 1, "the rest": 13}, "shares_of_the_highest_filled_state_percent": {"O 2p": 63, "Tl 6s": 18, "Tl 6p": 13, "the rest": 6}, "shares_of_the_lowest_empty_state_percent": {"Tl 6p": 60, "O 2p": 29, "the rest": 11}}, "ground_state": {"method": "r²SCAN+rVV10", "program": "our DFT code", "energy_above_hull_meV_per_atom": 0, "magnetic_order": "none"}, "notes_on_the_results": {"notes": ["The highest energy at which Rb 4p holds most of the states is −10.55 eV, with no empty range between that and the next filled states.", "The remaining notes are on the crystal's structure and ground state.", "The crystal's relaxation began in space group P-1 with 12 atoms in the primitive cell, and ended within 0.03 Å of the higher symmetry of space group Pmmn."]}, "run_times": {"this_property": ["Our DFT code, r²SCAN+rVV10 single point with density of states (12 atoms, 72 k-points, 630-point k-mesh for the density of states): 90 s on 16 vCPUs (Intel Xeon)."]}}